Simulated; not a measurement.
{"formula": "Nb2CrB2", "space_group": "P4/mbm", "property": "electron–phonon coupling and superconductivity", "method": {"name": "An attempt at harmonic phonons and their coupling to the electrons by linear response in r²SCAN, without spin–orbit coupling, and then at the isotropic Eliashberg equations, with an assumed μ* of 0.13, the conventional value (arXiv:cond-mat/9604124), which we take at the phonons' root mean square energy", "program": "dft", "known_error": "In our tests on 39 superconductors it gave 0.3 to 5.5 times the measured transition temperature, and typically 1.3 times, on 20 its λ was typically 1.5 times the value inferred from experiment, and a few metals that hardly superconduct, or don't, got transitions of up to 12 K."}, "notes": ["The DFT code relaxed the crystal again in r²SCAN, where its volume is the same. Linear response gave its harmonic phonons and their coupling to the electrons, on a mesh that stands for a supercell 12 Å wide. The electrons' smearing of 0.4 eV, with which the phonons were calculated, can hide a weak charge-density wave. For the sums over the Fermi surface, the phonons and their coupling were interpolated onto a much denser mesh.", "With an eighth of the points on the mesh for the Fermi surface, λ comes out within 1%. The full mesh's density of states is within 3% of the converged one. The phonons' own mesh wasn't refined. At q = (0, 0, 0.5), q = (0.5, 0, 0) and q = (0.5, 0.5, 0.5) in the reciprocal axes of the cell that is given, where a distortion would double the primitive cell, the phonons are merely interpolated, so an instability there could be missed.", "The remaining notes are on the crystal's structure and ground state.", "r²SCAN puts the magnetic metals Cr, Fe and Co too low in energy beside many of their compounds, so one that has been made can seem unstable, most of all where that element is among its competing phases."], "caution": "Some of these results are doubtful; see the notes after them.", "structure": {"cell": {"a": 5.936, "c": 3.24}, "sites": [["Nb", "4g", 0.181, 0.681, 0], ["Cr", "2b", 0, 0, 0.5], ["B", "4h", 0.39, 0.89, 0.5]], "relaxed_in": "r²SCAN", "starting_structure": "a calculated one from the Materials Project"}, "values": {"electron_phonon_coupling_lambda": null, "superconducting_temperature_K": null}, "ground_state": {"method": "r²SCAN", "program": "dft", "energy_above_hull_meV_per_atom": 23, "magnetic_order": "ferromagnetic", "kind_of_order_is_decided_in_this_method": false}, "notes_on_the_results": {"notes": ["No value is given. The ground state has moments, which a run in PBEsol didn't keep, and this calculation is of the crystal without them.", "The run's numbers follow all the same. They may be far off.", "Coupling: λ = 0.22, with 0.35 states per eV per atom at r²SCAN's Fermi level. The density of states is averaged over much less than 0.1 eV, and a mean over that range differs from it. The phonons that couple have a logarithmic mean of 32.0 meV and a root mean square of 38.6 meV, so λ⟨ω²⟩ = 321 meV². That product goes inversely as the mass of the atoms that move, so it weighs light atoms most, and compares the strength of scattering only between crystals of like masses. The highest phonon is 84.9 meV.", "Phonons under 32.1 meV give half of λ. By wavevector, the 24% of the zone that couples most strongly gives half. The three lowest of the 30 branches give 13%. By the atoms that move, Nb gives 0.11, Cr gives 0.07 and B gives 0.03.", "Transition: the isotropic Eliashberg equations give none down to 0.1 K with an assumed repulsion of μ* = 0.13, or even 0.10.", "The coupling makes the electrons 1 + λ = 1.22 times as heavy, and with that their heat capacity over the temperature is γ = 4.97 mJ/(mol K²) per formula unit. The bands alone give a plasma energy of E = 2.6 eV and a Fermi speed of v = 0.29 × 10⁶ m/s, in the mean over directions. With no isotropic transition, no gap, penetration depth or coherence length is given.", "The remaining notes are on the crystal's structure and ground state.", "The magnetic order is undecided, since the lowest states are too close to rank with confidence. DFT often gives a metal weak moments that the real one lacks, so this one's may not be real."]}, "run_times": {"this_property": ["r²SCAN single point, 2 runs (10 atoms): 5 s (72 k-points) and 10 s (720 k-points) on 4 vCPUs (AMD EPYC).", "r²SCAN relaxation (10 atoms, 350 k-points, 4 steps): 9 s on 4 vCPUs (AMD EPYC).", "r²SCAN DFPT electron–phonon coupling with its ground state, Boltzmann resistivity and Eliashberg equations (10 atoms, 324 k-points, 12-point q-mesh, 6,144-point fine k- and q-mesh): 2.0 h on 60 vCPUs (Intel Xeon).", "Together these used 122 vCPU-hours."]}}